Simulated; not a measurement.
{"formula": "LaOs4Sb12", "space_group": "Im-3", "property": "sound speeds, the Debye temperature, and rough estimates of the thermal conductivity", "method": {"name": "Christoffel's equation for sound, starting from the crystal as relaxed in r²SCAN+rVV10", "program": "dft", "run_in": "r²SCAN+rVV10", "by_quantity": ["Debye temperature, longitudinal speed of sound, transverse speed of sound: r²SCAN+rVV10, from the elastic constants"], "in_general": "The elastic constants, from strained cells in the ground state's own method, give the speeds and the Debye temperature. Cahill's model gives the conductivity of a glass, and Slack's formula a rough one for the crystal, with no scattering calculated and the anharmonicity guessed from Poisson's ratio. In our test on 51 measured crystals, with r²SCAN's elastic constants, Slack's was typically off by a factor of 2.6, either way. The ground state's own program gives the stresses. Our own scripts fit the elastic constants to them, and apply the published formulas."}, "values": {"longitudinal_sound_speed_of_a_polycrystal_in_km/s": 4.54, "shear_sound_speed_of_a_polycrystal_in_km/s": 2.56, "Debye_mean_of_the_sound_speeds_in_km/s": 2.82, "highest_sound_speed_in_any_direction_in_km/s": 4.93, "lowest_sound_speed_in_any_direction_in_km/s": 2.27, "acoustic_impedance_of_a_polycrystal_in_MRayl": 43.9, "Debye_temperature_from_the_elastic_constants_in_K": 292, "least_lattice_thermal_conductivity_at_300_K_by_Cahill's_model_in_W/(m_K)": 0.61, "lattice_thermal_conductivity_at_300_K_by_Slack's_formula_in_W/(m_K)": null}, "structure": {"cell": {"a": 9.332}, "sites": [["La", "2a", 0, 0, 0], ["Os", "8c", 0.25, 0.25, 0.25], ["Sb", "24g", 0, 0.157, 0.3407]], "relaxed_in": "r²SCAN+rVV10", "starting_structure": "a calculated one from the Materials Project"}, "notes_on_the_results": {"notes": ["Sound, from the elastic constants by the DFT code's r²SCAN+rVV10: in a polycrystal 4.54 km/s lengthwise and 2.56 in shear, from a bulk modulus of 115 GPa, a shear modulus of 63.2 GPa and a density of 9.65 g/cm³. Its acoustic impedance is 43.9 MRayl.", "The three waves' speeds in km/s are 4.93, 2.27 and 2.27 along a. Over all directions they range from 2.27 to 4.93.", "Debye temperature: 292 K, from a mean speed of 2.82 km/s, which is over the single crystal's directions and weights the slowest waves most.", "Cahill's model gives 0.61 W/(m K) at 300 K for the conductivity that its lattice would have as a glass, which is roughly the least that it could have.", "In r²SCAN+rVV10 it is a metal, whose electrons carry and scatter heat, so Slack's estimate is left out."]}, "run_times": {"this_calculation": ["r²SCAN+rVV10 relaxation in a fixed cell for the elastic constants, 2 runs (17 atoms, 9×9×9 k-mesh, 5 steps): 8.2 to 9.2 min each on 16 vCPUs (Intel Xeon)."]}}